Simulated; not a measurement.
{"material": "amorphous Si₆₂H₂₂B₁₆ at 1.981 g/cm³", "family": "covalent amorphous films", "design": {"base": "Si", "second": "B", "second_percent": 16, "third": "H", "third_percent": 22, "fourth": null, "fourth_percent": 0, "packing": 89}, "nominal_atomic_percent": {"B": 16.0, "H": 22.0, "Si": 62.0}, "method": "Learned potentials (NEPs) cooled 6 melts of about 118 atoms (starting temperature 2400 to 2500 K) at 5.4 to 85 K/ps, at the design's density. Of several coolings of each, the amorphous one of lowest energy was annealed by the learned potential PET-MAD. The amorphous ones were 6 from NEP89. r²SCAN+rVV10 then relaxed each glass's atoms at 0 K. Springs hindered gas molecules from forming while it was hot, and where there is Si they also hinder any O from bonding to C or H. The density is an input. So fast a quench leaves far more dangling bonds than a real film has, and the composition may really crystallise or unmix. VASP then calculated the cells in r²SCAN+rVV10 at one k-point, without spin. A learned potential proposes how the ions follow a strain or a field, and directions in which it slides are pinned. That can leave one cell's modulus a fifth too high. The moduli are Voigt's averages, an upper bound. Neighbours are counted within 0.4 Å of the sum of their covalent radii but not across four-membered rings, and their means are over the atoms other than hydrogen. The mean bond length averages each kind of bond's median, and leaves out bonds to hydrogen. The formation energy is from the elements' crystals and molecules, with no correction. The electrons' responses are plain r²SCAN's. The spectrum is of independent electrons on a finer mesh, with the empty bands raised by HSE06's shift. The index is at 633 nm, from ε∞ in a finite field, with that spectrum's dispersion.", "check_against_measurements": {"summary": "Against measurements on deposited films, at their measured densities, this method's mean error, and its root-mean-square error in a change, were: Young's modulus 15% high and 31% (9 cases, and 4 with no value); index 31% high and 76% (10 cases, and 7 with no value); dielectric constant κ 4% low and 23% (13 cases, and 1 with no value). Over amorphous materials of all sorts, they were 1% high and 2% for 50 bond lengths, and 1% high and 13% for 53 coordination numbers. The index did no better than predicting no change. No formation energy or thermal conductivity was compared.", "properties": {"Young's modulus": {"bar": "missed, with an error in a change of 31%, against a bar of 22% and 143% for predicting no change", "least_change_taken_as_resolved": "37%"}, "dielectric constant κ": {"bar": "missed, with an error in a change of 23%, against a bar of 15% and 40% for predicting no change", "least_change_taken_as_resolved": "27%"}, "mean bond length": {"bar": "missed, with an error in a change of 2.7% among films, against a bar of 2% and 22% for predicting no change", "least_change_taken_as_resolved": "4%"}, "mean coordination number": {"bar": "missed, with an error in a change of 13% (15% among films), against a bar of 10% and 69% for predicting no change", "least_change_taken_as_resolved": "17%"}}, "failed": {"refractive index": "an error in a change of 76%, against a bar of 3.5% and 18% for predicting no change"}}, "density_g_per_cm3": {"mean": 1.981, "standard_error": 0.0, "cells": 6}, "youngs_modulus_gpa": {"mean": 81.989, "standard_error": 1.716, "cells": 6}, "mean_coordination": {"mean": 4.15, "standard_error": 0.028, "cells": 6}, "mean_bond_length_angstrom": {"mean": 2.251, "standard_error": 0.002, "cells": 6}, "formation_energy_ev_per_atom": {"mean": 0.261, "standard_error": 0.008, "cells": 6}, "pressure_gpa": {"mean": -1.922, "standard_error": 0.321, "cells": 6}, "neighbours": {"B": {"B": {"number": 1.737, "median_distance_angstrom": 1.754}, "H": {"number": 0.842, "median_distance_angstrom": 1.211}, "Si": {"number": 2.009, "median_distance_angstrom": 2.047}}, "H": {"B": {"number": 0.615, "median_distance_angstrom": 1.211}, "Si": {"number": 0.481, "median_distance_angstrom": 1.495}}, "Si": {"B": {"number": 0.519, "median_distance_angstrom": 2.047}, "H": {"number": 0.17, "median_distance_angstrom": 1.495}, "Si": {"number": 3.347, "median_distance_angstrom": 2.382}}}, "notes_on_the_results": {"remarks": ["Cell 1 gave no response to a field. Its ε∞ was very uneven or far too large, as a level in the gap can make it, and is left out.", "Cell 2 gave no response to a field. Its gap in r²SCAN is under 0.25 eV, which is too narrow for a finite field.", "Cell 3 gave no response to a field. Its ε∞ was very uneven or far too large, as a level in the gap can make it, and is left out.", "Cell 4 gave no response to a field. Its gap in r²SCAN is under 0.25 eV, which is too narrow for a finite field.", "HSE06's highest filled and lowest empty levels at Γ, which may be a defect's, lie 0.59, 0.36, 0.52, 0.23 eV apart in the cells. It puts the six levels on each side of the gap 0.35 eV further apart, on average, than r²SCAN does."]}, "run_times": ["melt and quenches on learned NEPs in LAMMPS, and an anneal on PET-MAD-S 1.6, 6 runs (116 to 121 atoms): 2,674 to 2,885 s each on 4 vCPUs (Intel Xeon).", "r²SCAN+rVV10 relaxation in VASP, 6 runs (116 to 121 atoms): 628 to 1,470 s each on 16 vCPUs (AMD EPYC, Intel Xeon).", "r²SCAN response to a field in VASP, 2 runs (121 atoms): 993 to 2,422 s each on 16 vCPUs (AMD EPYC, Intel Xeon).", "r²SCAN+rVV10 force constants in VASP, 2 runs (121 atoms): 473 to 879 s each on 16 vCPUs (AMD EPYC).", "r²SCAN+rVV10 elastic constants in VASP, 6 runs (116 to 121 atoms): 670 to 1,490 s each on 16 vCPUs (AMD EPYC, Intel Xeon).", "HSE06 levels in VASP, 4 runs (116 to 121 atoms): 56 to 124 s each on 16 vCPUs (AMD EPYC).", "r²SCAN optical spectrum in VASP, 4 runs (116 to 121 atoms): 281 to 433 s each on 16 vCPUs (AMD EPYC, Intel Xeon).", "r²SCAN response to a field in VASP, with no result, 2 runs: 56 to 85 s each on 16 vCPUs (AMD EPYC)."]}